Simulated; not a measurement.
{"step": "MoCp(CO)2(NO)* → Mo(CO)2(NO)* + (Cp)*", "covered_by": "NH*, 8 in the cell, or 4.6 a nm²", "abbreviations": {"Cp": "cyclopentadienyl, C5H5"}, "face": "Mo(110)", "about": "Part of a network of reactions for the thermal atomic layer deposition of Mo on itself. The slab was cut from the crystal at rev-vdW-DF2's lattice (a = 3.149 Å), and is 6.7 Å thick, with its lowest 50% of atoms held. In rev-vdW-DF2's tests of this slab with Cl, CO and an adatom, a finer k-mesh than the energies' moved an energy of adsorption by up to 0.03 eV (1.5%), a wider cell (where the site was the same) by 0.02 eV (0.8%), and more held layers by 0.02 eV (0.9%), where the percentages are of those energies' mean size. ", "method": "Plane-wave PAW DFT in our DFT code. rev-vdW-DF2 made the structures and vibrations, from starts that learned potentials proposed, and r²SCAN+rVV10, optB88-vdW and RPBE are single points on those structures. optB88-vdW is close kin to rev-vdW-DF2, so their agreement shows little. RPBE has no dispersion, so it binds large fragments too weakly, to the slab and to each other. A star marks what is adsorbed. Energies are electronic, with no zero-point energy unless they say so. PET-MAD ran with D3 dispersion. The slab is Mo100, with its lowest 50 atoms held, in a cell of 1.75 nm² by 25 Å, with a dipole correction. Its k-mesh is 2×2 shifted for structures and 3×3 for energies, which are extrapolated from a Gaussian smearing of 0.2 eV. Each energy had a search for lower electronic states. rev-vdW-DF2's also tested for a magnet, and the other methods have spin only where it found one. In a bond or a structure the slab's atoms are marked (s) and the layer's (l), and z is from the slab's highest atom under the layer alone. Atoms count as bonded within 1.22 times the sum of their covalent radii plus 0.1 Å, and hollows of different stacking aren't told apart. Wavenumbers are with the slab held still, so by the reduced mass the stretch of a bond to one of its atoms is too low, by up to about half where that atom is much the lighter. The layer is held still too, so the stretch of a heavy atom's bond to one of its light atoms can be several times too low. The layer's copies are spectators, and whatever the equation names is added to them. Every structure has that same count, which stay whole on the slab but are arranged anew, and its energy is taken against the layer alone, as its own search arranged it, which needn't be the lowest way. What is added can squeeze the spectators into the rest of a small cell, which can cost more than on a wide face at this coverage. Only a metal atom that is added, bare or in a complex, may bond to spectators, and not if one of its ligands is their like. Any other bond to one counts as another species, and so as another step. Whether such a layer would form, or last at a process's temperature, isn't tested here. Each reactant and product is at its lowest found, in a cell of its own with the whole layer. But MoCp(CO)2(NO)* was sought by landing the free molecule, so a lower form may lie behind a barrier. A path may pass through such a form, and the values still count from the given one.", "the_layer_alone_in_rev-vdW-DF2": {"copies_by_their_bonds": {"N to 3 Mo": 6, "N to 4 Mo": 2}}, "search": "The learned potential PET-MAD began 32 scans, tried tops in 96 further arrangements of the spectators, and refined the lowest. Another search began from a low pose of MoCp(CO)2(NO)* that DFT had relaxed. DFT tried only the lowest few paths, and a lower one may exist. Moves between sites, of the spectators too, are taken to be faster than the step.", "known_errors": ["Against 15 barriers of small molecules on Ru, Rh, Ir and NiAl, derived from measurements (three are those of functionals that match molecular beams, one of them RPBE), the mean absolute error was 0.41 eV (46% of the mean size) in rev-vdW-DF2, 0.50 (55%) in r²SCAN+rVV10, 0.35 (39%) in optB88-vdW and 0.16 (18%) in RPBE. On average rev-vdW-DF2 put the 7 from the gas 0.56 eV (77%) too low, the 5 splittings on the surface 0.29 eV (31%) too low and the 3 recombinations 0.28 eV (22%) too high. In rev-vdW-DF2, 29 differences between them of over 0.2 eV (0.87 on average) were 58% off, and 86% had the right sign. So rev-vdW-DF2 missed our pass mark (0.2 eV and 25%, with differences under 50% off and 85% right in sign). RPBE met it. Trends between faces are barely tested. No measured case had a halogen, a precursor or a large ligand, or was on Mo or a silicide.", "In all 26 whole reactions that were checked against tabulated enthalpies (of metal halides, carbonyls and RuO₄), all four methods put the way from the gaseous precursor to the film too far uphill, by a mean 1.6 to 1.9 eV a molecule (47% to 57% of the mean size). Their spread doesn't show this error, and how it's shared among the steps is unknown.", "That check is of clean faces. Among spectators only two values were checked, water's binding among O on Ru and CO's barrier to burning among O on Rh (with 0.44 of a layer, against the measured 0.5), and the mean absolute error was 0.18 eV (20% of the mean size) in rev-vdW-DF2, 0.33 (37%) in r²SCAN+rVV10, 0.18 (21%) in optB88-vdW and 0.27 (30%) in RPBE. These are too few for a pass.", "A lower arrangement may exist. A fragment that is no step's reactant has seldom had such a start.", "Of 161 random states and tops on covered faces, a search twice as long from another seed found one lower by over 0.1 eV for 29 (18%), by 1.12 eV at most, and only a higher one for 25. It found one for 1 of the 2 that had none.", "In 14 random cases with no spin in the narrower cells, VASP's r²SCAN+rVV10 gave the saddles' heights over their two ends within 0.008 eV of this program's on average (1.0% of their mean size), and 0.04 eV at worst."], "outcome": "The top is a saddle that was converged on DFT's forces, with a negative curvature along its mode. DFT relaxations from its two sides gave the structures before and after it. Those could stop at 0.05 eV/Å, so either may be a shelf and no true minimum. It's the highest point of a path of several stages, not all of which DFT followed. The reactants are still whole on both sides of this saddle, so it only changes how they're bound. ", "top_above_the_reactants_eV": {"covered": {"rev-vdW-DF2": 2.58, "r²SCAN+rVV10": 2.82, "optB88-vdW": 2.57, "RPBE": 2.62, "range": "0.25 eV, 9% of their mean size (0.25 eV without RPBE)"}}, "top_above_the_free_molecule_eV": {"covered": {"rev-vdW-DF2": -2.79, "r²SCAN+rVV10": -3.19, "optB88-vdW": -2.63, "RPBE": 0.05, "range": "3.24 eV, 150% of their mean size (0.56 eV without RPBE)", "signs": "differ, but only by RPBE's"}}, "entrance": "PET-MAD pressed the molecule through the layer onto the slab and lifted it off in several ways, and DFT relaxed only the highest point of the lowest one or two, with the height of its centre held and springs that keep its bonds from stretching far, which can raise it. A point whose layer then moved by over 0.8 Å is passed over, so the easiest way in may be lower. It lay 3.7 Å from the slab, and at -0.36 eV against the free molecule in rev-vdW-DF2. So no clear barrier over the gas was seen, but the potential may hide one further in. The layer moved by up to 0.3 Å in that relaxation, so a point further in may lie higher.", "rates": {"about": "By transition-state theory, at kT/h over the highest in free energy of the top and the two sides, with no tunnelling, diffusion or count of equivalent paths. Where two fragments meet, a constant is per site, and is to be multiplied by both coverages. The adsorbate's atoms vibrate harmonically on a rigid slab, with imaginary modes and those under 50 cm⁻¹ raised to that, which understates the entropy of what is loosely bound. They leave out the layer's own vibrations and the entropy of its arrangements. The products apart have no energy here, so no rise to them is counted.", "°C": [200, 300, 400], "forward": {"rev-vdW-DF2_zero_point_change_to_the_top_eV": -0.12, "rev-vdW-DF2_prefactor_over_the_top_at_300_°C_per_s": "1.8e+13", "log10_rate_constant_per_s": {"rev-vdW-DF2": [-13.1, -8.4, -5.1], "r²SCAN+rVV10": [-15.6, -10.5, -6.9], "optB88-vdW": [-12.9, -8.3, -5.0], "RPBE": [-13.5, -8.7, -5.4], "range": [2.7, 2.2, 1.9], "range_without_RPBE": [2.7, 2.2, 1.9]}}, "from_the_gas": {"about": "Of an ideal gas that is trapped at every collision, and then either leaves or takes this step, on 15 sites a nm². It assumes a free way to where the path begins, which may be a ready hole in the layer, so the real chance may be orders of magnitude lower.", "collisions_per_site_and_s_at_10_Pa": [5100.0, 4700.0, 4300.0], "log10_chance_per_collision_if_the_way_in_is_free": {"rev-vdW-DF2": [0.0, 0.0, 0.0], "r²SCAN+rVV10": [0.0, 0.0, 0.0], "optB88-vdW": [0.0, 0.0, 0.0], "RPBE": [-6.7, -6.8, -6.8], "range": [6.7, 6.8, 6.8], "range_without_RPBE": [0.0, 0.0, 0.0]}}}, "in_rev-vdW-DF2": {"apart": {"MoCp(CO)2(NO)*": "Mo to 4 Mo; C to 3 Mo (×2); O to 2 Mo (×2); N to 3 Mo; O to 1 Mo"}, "along_the_path": {"before": {"eV_against_the_top_on_the_structures_mesh": -1.75, "parting_Mo1–C4_Å": 2.35, "bonded": "Mo to 3 Mo; C to 3 Mo (×2); O to 2 Mo; N to 3 Mo; O to 1 Mo"}, "top": {"eV_against_the_top_on_the_structures_mesh": 0.0, "parting_Mo1–C4_Å": 2.42, "bonded": "Mo to 3 Mo; C to 4 Mo; O to 2 Mo; C to 3 Mo; N to 3 Mo; O to 1 Mo"}, "after": {"eV_against_the_top_on_the_structures_mesh": -0.22, "parting_Mo1–C4_Å": 2.46, "bonded": "Mo to 3 Mo; C to 3 Mo (×2); H to 1 Mo; C to 1 Mo; C to 4 Mo; O to 2 Mo; N to 3 Mo; O to 1 Mo"}}, "at_the_top": {"bonds_to_the_slab_Å": {"Mo1–Mo(s)": [2.78, 2.79, 2.89], "C12–Mo(s)": [2.13, 2.21, 2.38, 2.67], "O13–Mo(s)": [2.15, 2.27], "C14–Mo(s)": [2.09, 2.28, 2.29], "N16–Mo(s)": [2.1, 2.25, 2.28], "O17–Mo(s)": [2.09]}, "own_bonds_Å": {"Mo1–C4": 2.42, "C2–C4": 1.46, "Mo1–C6": 2.58, "C4–C6": 1.43, "C6–C8": 1.42, "C2–C10": 1.42, "C8–C10": 1.41, "Mo1–C12": 2.01, "C12–O13": 1.36, "Mo1–C14": 2.23, "Mo1–O15": 2.01, "C14–O15": 1.35, "Mo1–N16": 1.98, "N16–O17": 1.37}, "bader_charge_e": -3.0, "bader_charges_e": {"Mo1": 1.38, "C2": -0.13, "C4": -0.18, "C6": -0.14, "C8": 0.0, "C10": -0.1, "C12": -0.28, "O13": -1.07, "C14": -0.23, "O15": -1.05, "N16": -0.72, "O17": -0.6}, "work_function_eV": {"the_layer_alone": 3.69, "with_it": 3.81}, "wavenumbers_cm-1": "75i 62 72 98 109 130 152 167 182 194 216 255 275 307 334 339 343 368 385 399 464 467 557 582 584 639 688 710 738 778 807 824 844 918 968 980 1024 1042 1059 1072 1083 1223 1285 1324 1396 1400 2956 2997 3067 3087 3147", "to_the_nearest_spectators_Å": ["O13–N(l) 3.07", "C14–N(l) 3.17", "Mo1–N(l) 3.85"], "structure_Å": "Mo1 0.00 0.00 2.25; C2 2.77 1.81 2.60; H3 3.01 2.84 2.31; C4 1.58 1.46 3.36; H5 0.88 2.22 3.70; C6 1.87 0.22 4.02; H7 1.26 -0.23 4.80; C8 3.18 -0.18 3.67; H9 3.67 -1.10 3.98; C10 3.74 0.79 2.81; H11 4.78 0.82 2.46; C12 -0.16 1.75 1.28; O13 -0.45 3.03 1.67; C14 -1.85 -0.93 1.42; O15 -1.81 -0.72 2.75; N16 1.41 -1.11 1.42; O17 2.31 -1.99 1.97; Mo(s) -0.27 -1.95 0.14; Mo(s) -1.24 0.62 -0.16; Mo(s) 1.56 0.66 0.04; Mo(s) -1.99 3.21 0.00; Mo(s) 0.70 3.22 -0.14; Mo(s) -3.00 -1.87 -0.05; Mo(s) 2.55 -1.98 -0.11; N(l) -3.31 4.08 1.31; N(l) -4.30 -2.92 1.20; N(l) -0.45 -3.70 1.29"}}, "notes": ["On the clean face, the reactants are still whole on both sides of the saddle, so it only changes how they're bound."], "doubts": ["Some of these results are doubtful; see the notes after them."], "notes_on_the_results": {"doubts": ["In rev-vdW-DF2 4 of 6 starts of MoCp(CO)2(NO)* didn't stay as they were. The lowest of those became MoCpN(CO)2* + O*, 3.67 eV below the given state, which may be short-lived.", "In rev-vdW-DF2 2 of 4 starts of MoCp(CO)2(NO)* on the clean face didn't stay as they were. The lowest of those became MoCpN(CO)2* + O*, 3.82 eV below the given state, which may be short-lived.", "On PET-MAD 39 of 112 starts of MoCp(CO)2(NO)* on the clean face broke up, so it may split as it lands. Its state is only the lowest that stayed whole."]}, "run_times": ["a search for a fragment's layers with the learned potential PET-MAD (158 atoms): 1,638 s on 16 vCPUs (AMD EPYC).", "anneals by molecular dynamics, and relaxations with a learned potential, and not DFT (116 atoms): 90 s on one shared H100.", "relaxations with a learned potential, and not DFT (116 atoms): 1 s on one shared H100.", "rev-vdW-DF2 relaxation of a slab in our DFT code, 4 runs (116 atoms): 128 to 155 s each on 16 vCPUs (AMD EPYC).", "rev-vdW-DF2 single point on a slab in our DFT code, with a search for lower electronic states, 3 runs (116 atoms): 83 to 622 s each on 16 vCPUs (AMD EPYC).", "a search for a fragment's poses with the learned potential PET-MAD (117 atoms): 1,291 s on 16 vCPUs (AMD EPYC).", "a search for a step's saddles with the learned potential PET-MAD, 3 runs (117 to 133 atoms): 3,010 to 6,928 s each on 16 vCPUs (AMD EPYC, Intel Xeon).", "a search for a fragment's poses among spectators with the learned potential PET-MAD (133 atoms): 2,308 s on 16 vCPUs (AMD EPYC).", "rev-vdW-DF2 search for a saddle and its ends in our DFT code, with the learned potential PET-MAD choosing the steps, 2 runs (133 atoms): 14,197 to 17,535 s each on 16 vCPUs (Intel Xeon).", "r²SCAN+rVV10 single point on a slab in our DFT code, with a search for lower electronic states, 2 runs (116 to 133 atoms): 386 to 1,345 s each on 16 vCPUs (AMD EPYC, Intel Xeon).", "optB88-vdW single point on a slab in our DFT code, with a search for lower electronic states, 2 runs (116 to 133 atoms): 137 to 372 s each on 16 vCPUs (AMD EPYC, Intel Xeon).", "RPBE single point on a slab in our DFT code, with a search for lower electronic states, 2 runs (116 to 133 atoms): 105 to 302 s each on 16 vCPUs (AMD EPYC, Intel Xeon).", "a run of our DFT code that needed more memory (133 atoms): 367 s on 16 vCPUs (AMD EPYC).", "rev-vdW-DF2 single point on a slab in our DFT code, with a search for lower electronic states (133 atoms): 267 s on 32 vCPUs (AMD EPYC).", "rev-vdW-DF2 force constants of an adsorbate by finite differences in our DFT code, 3 runs (133 atoms): 1,238 to 1,932 s each on 16 vCPUs (AMD EPYC, Intel Xeon)."]}